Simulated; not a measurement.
{"formula": "Ba2MnB6O12", "space_group": "R-3", "property": "effective masses", "method": {"name": "r²SCAN+U without spin–orbit coupling or phonons, as the bare bands' conductivity masses, averaged over each edge's carriers at 300 K", "program": "The DFT code and BoltzTraP2 26.3.1"}, "notes": ["A carrier's mass is the harmonic mean over directions.", "The distance to the next band is the least at one k-point, among the states within 0.1 eV of the edge.", "A density-of-states mass is that of one band with both spins which would hold as many carriers.", "The moments are held in their order, which a real crystal may have lost at 300 K. Another order, even of nearly the same energy, can halve or double a heavy mass.", "These masses can depend strongly on the U, and with the same U two codes differed by a quarter in one of our tests. Real carriers in such a crystal may hop as small polarons, which are left out.", "Coordinates of k are in the reciprocal axes of the conventional cell.", "The remaining notes are on the crystal's structure and ground state.", "In our tests on oxides of divalent Mn or Ni, the gap in r²SCAN with a U was mostly too narrow, by up to 1.8 eV.", "r²SCAN+U can choose the wrong magnetic order, or give one to a crystal that really has none."], "caution": "Some of these results are doubtful; see the notes after them.", "structure": {"cell": {"a": 7.118, "c": 16.914}, "sites": [["Ba", "6c", 0, 0, 0.2106], ["Mn", "3a", 0, 0, 0], ["B", "18f", 0.0523, 0.2217, 0.5873], ["O", "18f", 0.0023, 0.7598, 0.0828], ["O", "18f", 0.0497, 0.2133, 0.4114]], "relaxed_in": "r²SCAN+U (U = 1.7 eV on Mn)", "starting_structure": "a measured one from the Crystallography Open Database"}, "values": {"electron_mass_mₑ": 0.54, "electron_masses_by_direction_mₑ": {"in the ab plane": 0.64, "along c": 0.41}, "electron_density_of_states_mass_mₑ": 0.34, "effective_density_of_conduction_states_at_300_K_per_cm3": 5.1e+18, "conduction_bottom_at": "Γ", "distance_to_the_next_conduction_band_of_its_spin_eV": 0.88, "distance_to_the_conduction_bottom_of_the_other_spin_eV": 0.1, "hole_mass_mₑ": 6.0, "hole_masses_by_direction_mₑ": {"in the ab plane": 4.7, "along c": 13}, "hole_density_of_states_mass_mₑ": 6.1, "effective_density_of_valence_states_at_300_K_per_cm3": 3.8e+20, "valence_top_at": "zone-boundary point k = (0, 0.5, 1)", "distance_to_the_next_valence_band_of_its_spin_eV": 0.04, "distance_to_the_valence_top_of_the_other_spin_eV": 1.74}, "ground_state": {"method": "r²SCAN+U", "program": "dft", "energy_above_hull_meV_per_atom": 0, "magnetic_order": "ferromagnetic", "kind_of_order_is_decided_in_this_method": false}, "notes_on_the_results": {"notes": ["The remaining notes are on the crystal's structure and ground state.", "The magnetic order is undecided, since the lowest states are too close to rank with confidence.", "The gap depends on the order: in r²SCAN+U and on the same k-points, another state, with opposed spins and no net moment, has a gap that is 0.11 eV wider."], "on_the_method": {"known_error": "We have no test on magnets or on bands as narrow as its holes', whose masses depend strongly on the functional and the U, and whose real carriers often hop as small polarons."}}, "run_times": {"this_property": ["r²SCAN+U single point with band energies, 6 runs (21 atoms, 6×6×6 k-mesh, spin-polarised): from 32 s (bands at 38 k-points) to 76 s (bands at 281 k-points) on 16 vCPUs, summing to 4.6 min.", "BoltzTraP2, band interpolation and Boltzmann transport (21 atoms, 4 bands, 457 irreducible k-points): 21 s on 4 vCPUs (AMD EPYC).", "Together these used 74 vCPU-minutes."]}}